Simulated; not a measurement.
{"formula": "Ca2Pt3AgAl4", "space_group": "P-4m2", "property": "relaxed structure and formation energy", "method": {"name": "r²SCAN", "program": "our DFT code", "known_error": "On alloys and other crystals with few anions or none in our tests, it missed measured formation enthalpies by 0.05 eV per atom and volumes by 1.5% on average. Its competing phases and elements may have used any of our builds. Put on one zero, their energies agreed within 0.13 meV per atom in nine of ten, but about one magnetic run in fifty ended in another state."}, "notes": ["A learned potential took the relaxation's first steps, and DFT finished it. No distortion of lower symmetry was looked for, except any that an order of spins or orbitals brings, so the crystal may be unstable against one.", "The values with spin–orbit coupling rest on a further run, with no atom moved. All the others leave it out. In our tests on six compounds, our DFT code and VASP differed by 0.01 eV per atom on average in the coupling's effect on the formation energy.", "The hull is built from a list of measured and predicted phases of these elements, in the same method. Most of those were relaxed by a learned potential and then loosely by DFT, which in a few left the potential's cell as it was.", "In our tests the cohesive energies of 22 transition metals missed by 0.4 eV per atom on average, and a compound carries its elements' errors in proportion.", "The states at the Fermi level are averaged over about 0.1 eV.", "A label such as Pt1 counts that element's sites, in the structure's order.", "The formation energy is relative to fcc Ca, fcc Pt, fcc Ag and fcc Al.", "Our list of phases has no other structure of this formula, so none was compared."], "structure": {"cell": {"a": 4.296, "c": 10.341}, "sites": [["Ca", "2g", 0, 0.5, 0.2506], ["Pt", "1a", 0, 0, 0], ["Pt", "2g", 0, 0.5, 0.6302], ["Ag", "1b", 0.5, 0.5, 0], ["Al", "1c", 0.5, 0.5, 0.5], ["Al", "1d", 0, 0, 0.5], ["Al", "2g", 0, 0.5, 0.8686]], "relaxed_in": "r²SCAN", "before_relaxation": {"source": "a calculated one from the Alexandria database", "space_group": "P-4m2", "cell": {"a": 4.342, "c": 10.322}, "sites": [["Ca", "2g", 0, 0.5, 0.2515], ["Pt", "1a", 0, 0, 0], ["Pt", "2g", 0, 0.5, 0.629], ["Ag", "1b", 0.5, 0.5, 0], ["Al", "1c", 0.5, 0.5, 0.5], ["Al", "1d", 0, 0, 0.5], ["Al", "2g", 0, 0.5, 0.8685]]}}, "values": {"formation_energy_eV_per_atom": -0.906, "energy_above_hull_meV_per_atom": 35, "cohesive_energy_eV_per_atom": 4.75, "band_gap_eV": 0.0, "states_at_fermi_level_per_eV_per_atom": 0.52, "unenhanced_sommerfeld_coefficient_mJ_per_K2_per_mol_of_atoms": 1.22, "density_g_per_cm3": 7.67, "volume_Å3_per_atom": 19.08, "magnetic_order": "none", "formation_energy_with_spin_orbit_eV_per_atom": -0.893, "band_gap_with_spin_orbit_eV": 0.0, "states_at_fermi_level_with_spin_orbit_per_eV_per_atom": 0.52, "dimensions_of_bonding": 3, "is_polar": false, "nearest_neighbours_Å": {"Pt–Al": 2.47, "Ag–Al": 2.54, "Ca–Pt": 3.28}, "neighbours": {"Ca": "6 Pt (4 at 3.28 and 2 at 3.37 Å), 8 Al (4 at 3.28 and 4 at 3.36 Å) and 2 Ag at 3.37 Å", "Pt1": "4 Al at 2.54 Å, 4 Ag at 3.04 Å and 4 Ca at 3.37 Å [distorted cuboctahedron]", "Pt2": "5 Al (1 at 2.47 and 4 at 2.54 Å) and 4 Ca at 3.28 Å", "Ag": "4 Al at 2.54 Å, 4 Pt at 3.04 Å and 4 Ca at 3.37 Å [distorted cuboctahedron]", "Al1 and Al2": "4 Pt at 2.54 Å, 4 Al at 3.04 Å and 4 Ca at 3.36 Å [distorted cuboctahedron]", "Al3": "3 Pt (1 at 2.47 and 2 at 2.54 Å), 2 Ag at 2.54 Å and 4 Ca at 3.28 Å"}, "lowest_mixture_of_other_formulas": [{"formula": "CaPt3Al5", "space_group": "Pnma", "share_of_atoms": 0.45, "formation_energy_eV_per_atom": -1.036, "structure_is_by_analogy": true}, {"formula": "CaPtAl", "space_group": "Pnma", "share_of_atoms": 0.279, "formation_energy_eV_per_atom": -1.034, "structure_is_from": "the Materials Project"}, {"formula": "CaPt2Al2", "space_group": "I4/mmm", "share_of_atoms": 0.143, "formation_energy_eV_per_atom": -1.108, "structure_is_from": "OQMD"}, {"formula": "Ca2Ag7", "space_group": "Cmcm", "share_of_atoms": 0.129, "formation_energy_eV_per_atom": -0.218, "structure_is_from": "the Materials Project"}], "energy_above_that_mixture_meV_per_atom": 35}, "notes_on_the_results": {"notes": ["No lower state came from starting with parallel or opposed spins."]}, "run_times": {"relaxation_and_ground_state": ["The learned potential PET-MAD, first guess at the structure, which DFT may not use (10 atoms): 12 s on 4 vCPUs (AMD EPYC).", "Our DFT code, r²SCAN single point, 9 runs (10 atoms): from 13 s (196 k-points, light settings) to 36 s (192 k-points, spin-polarised, light settings) on 4 vCPUs (AMD EPYC), summing to 3.2 min.", "Our DFT code, r²SCAN single point, 3 runs (20 atoms, spin-polarised, light settings): from 16 s (98 k-points) to 25 s (96 k-points) on 16 vCPUs (AMD EPYC), summing to 58 s.", "Our DFT code, r²SCAN relaxation (10 atoms, 196 k-points, 5 steps): 21 s on 4 vCPUs (AMD EPYC).", "Our DFT code, r²SCAN single point with band energies (10 atoms, 256 k-points, bands at 126 k-points): 15 s on 16 vCPUs (AMD EPYC).", "Our DFT code, r²SCAN single point with density of states (10 atoms, 147 k-points, 1,176-point k-mesh for the density of states): 24 s on 4 vCPUs (AMD EPYC).", "Our DFT code, r²SCAN+SOC single point with density of states (10 atoms, 147 k-points, 1,176-point k-mesh for the density of states): 32 s on 16 vCPUs (AMD EPYC).", "Together these used 45 vCPU-minutes."]}}